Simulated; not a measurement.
{"formula": "BaMgF4", "space_group": "Cmc2_1", "property": "the elastic constants, and the bulk, shear and Young's moduli", "method": {"name": "small strains, starting from the crystal as relaxed in r²SCAN+rVV10", "program": "our DFT code", "run_in": "r²SCAN+rVV10", "as_run": ["Our DFT code strained the relaxed crystal, in r²SCAN+rVV10."], "by_quantity": ["bulk modulus: r²SCAN+rVV10, Hill's mean"], "in_general": "The cell is strained slightly along each independent direction, its atoms are relaxed, and the elastic constants are read from the stresses, in the ground state's own method and magnetic order. The moduli are Hill's means for a dense polycrystal at 0 K. They say how a perfect crystal gives at first, and nothing of when it yields or breaks. Our DFT code, VASP or ABINIT gives the forces and stresses, and our own scripts fit the constants to them. Outside our DFT code they also relax the atoms, and they correct VASP's stress for its cutoff."}, "notes": ["Our DFT code strained the relaxed crystal, in r²SCAN+rVV10."], "structure": {"cell": {"a": 4.119, "b": 14.307, "c": 5.776}, "sites": [["Ba", "4a", 0, 0.1462, 0], ["Mg", "4a", 0, 0.4126, 0.0328], ["F", "4a", 0, 0.0795, 0.5387], ["F", "4a", 0, 0.3033, 0.2354], ["F", "4a", 0, 0.3298, 0.7698], ["F", "4a", 0, 0.477, 0.3386]], "relaxed_in": "r²SCAN+rVV10", "starting_structure": "a measured one from the Crystallography Open Database"}, "values": {"bulk_modulus_in_GPa": 61, "shear_modulus_in_GPa": 36, "Young's_modulus_in_GPa": 90}, "notes_on_the_results": {"notes": ["Elastic constants in GPa (atoms relaxed under strains of about 1%, x along a and y in the plane of a and b): C₁₁ = 147, C₁₂ = 33.9, C₁₃ = 66.9, C₂₂ = 82.6, C₂₃ = 24.2, C₃₃ = 105, C₄₄ = 25.7, C₅₅ = 57.8, C₆₆ = 34.3.", "A polycrystal, by Hill's mean: bulk modulus 61.0 GPa, shear modulus 35.7 GPa, Young's modulus 89.5 GPa, Poisson's ratio 0.26."]}, "run_times": {"this_calculation": ["Our DFT code, r²SCAN+rVV10 relaxation in a fixed cell for the elastic constants, 7 runs (12 atoms, 135 k-points): from 15 s (4 steps) to 84 s (7 steps) on 16 vCPUs, summing to 4.8 min."]}}